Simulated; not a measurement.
{"material": "amorphous SiO₂/largely crystalline HfO₂ with an oxide layer of 75% Y and 25% Gd", "family": "dipole layers between amorphous silica and largely crystalline hafnia", "design": {"dopant": "Y", "codopant": "Gd", "share": 25}, "added_cations_1e14_per_cm2": {"Gd": 1.81, "Y": 5.44}, "method": "Learned potentials made this structure. NEP89 quenched the two films, and PET-MAD relaxed them, and then, with every mass set to 25 u, melted the middle of the stack at 5000 K, held it at 3200 K for 4.5 ps, cooled it to 1400 K in 9 ps and then to 100 K, and relaxed it. r²SCAN in VASP at 420 eV (PAW, Γ point, dipole correction) then relaxed it for up to 12 steps, towards 0.12 eV/Å. Atoms tagged 0 stayed where the potentials put them, and those tagged 2 moved as one body. A threshold shift is the vacuum step of a blank, which is the same stack with a layer of HfO₂, less this stack's. The learned potential is poor for open 4f shells, so it melted Y in place of Gd, and only the DFT relaxation tells the two apart. There Gd is trivalent, with its 4f electrons held in the core, so their levels are left out of the gap. Our DFT code has no PAW file of Eu, Gd or Yb with 4f in the core, so VASP calculated these cells. The undoped ones are our DFT code's.", "check_against_measurements": "This method missed its check: for six elements, differences between mean shifts were 0.32 V off, where 0.25 was allowed and predicting no change gives 0.44. That supports a large change's direction, and not its size. The other quantities are unchecked. Measured with Gd alone, in other stacks: about −0.35 V from a cap of unknown dose, though +0.11 V without the gate's silicon overlayer (Caraveo-Frescas et al., Applied Physics Letters, 2012). Measured with Y alone, in other stacks: −0.14 V for 0.1 nm of its oxide, and −0.22 V for 0.7 nm (Zheng et al., IEEE Transactions on Electron Devices, 2022).", "limits": "There is no silicon channel, gate metal or fixed charge, and the layer was put at the interface by hand. The potentials have no explicit long-range electrostatics. PET-MAD's energies favour large dipoles more than r²SCAN's do, so it probably exaggerates differences between layers. The slab's free faces can set its gap. The melt's height is fixed by an assumed volume for each oxide, which the added thickness mostly repeats.", "note": "This is one small glass. Its step scatters from glass to glass by 0.6 to 1.2 V, depending on the layer, so only the mean of many is a prediction. A state's shares are of its weight inside VASP's PAW spheres, and another division would give other shares.", "zero_of_the_shifts": "The blank only adds HfO₂ to HfO₂, which should shift nothing, yet its vacuum step lies 0.26 ± 0.05 V from that of the stack with no layer, for an unknown cause. So the zero of these shifts is unsure by about that much, and those from the blank were mostly more negative than the measured ones.", "threshold_shift_of_all_cells_V": {"mean": -0.417, "standard_error": 0.066, "cells": 128, "mean_from_the_stack_with_no_layer": -0.152}, "r2SCAN": {"vacuum_step_hafnia_less_silica_eV": -1.377, "slab_gap_eV": 4.155, "highest_filled_state_shares": {"O": 0.87, "Si": 0.0, "Hf": 0.05, "Y": 0.08, "Gd": 0.0}, "lowest_empty_state_shares": {"O": 0.14, "Si": 0.0, "Hf": 0.86, "Y": 0.0, "Gd": 0.0}, "threshold_shift_V": 0.111, "largest_force_left_eV_per_angstrom": 0.111, "dopants": {"Gd": {"effective_coordination_number": 5.12, "oxygen_bond_angstrom": 2.291, "share_of_its_oxygens_on_Si": 0.67, "share_of_its_oxygens_on_Hf": 0.33}, "Y": {"effective_coordination_number": 5.77, "oxygen_bond_angstrom": 2.319, "share_of_its_oxygens_on_Si": 0.36, "share_of_its_oxygens_on_Hf": 0.68}}, "Si_O_Si_bridges": 42, "oxygens_on_one_Si": 12, "O_O_bonds": 0}, "structure_from_the_learned_potentials": {"cell_angstrom": [10.5, 10.5, 29.0], "elements": "O O Si O O O O O O Si Si O Si Si Si O O O Si O O O Si O O O Si Si O O Si O O O Si O Si O O Si O O O O O Si O Si O Si Si O O Si Si Si O O O O O Si O O O O Si Si O O O O Hf O O Hf Hf O O Hf O O O Hf O O O O O O O O O Hf O O O Hf Hf O O Hf O Hf O O Hf O Hf O Hf O O O Hf O Hf Hf O O O O O Hf Hf O Hf Hf Hf Hf O O O O O O Hf O O O O Hf O O O O O Y O Y O O O Y O Gd O Gd O O Y Y O Y", "tags": "01111011100000101111101111100001011011100010001001100011011011101101010121122121111122211211222211222111122221212111122222112112111111221122222211111111111111111111", "positions_angstrom": [[4.499, 5.243, 7.907], [2.071, 2.911, 9.611], [3.32, 7.074, 14.189], [4.664, 6.672, 13.369], [1.74, 7.658, 10.255], [5.368, 9.921, 7.736], [8.261, 4.023, 12.982], [9.48, 10.317, 10.069], [8.879, 5.665, 10.925], [0.792, 3.009, 8.557], [7.914, 2.068, 6.283], [8.447, 5.785, 8.416], [2.76, 0.124, 5.542], [0.438, 2.083, 5.772], [7.85, 6.335, 9.794], [2.792, 8.955, 5.129], [9.798, 6.048, 13.347], [8.097, 7.931, 9.892], [8.483, 5.527, 12.534], [7.182, 6.492, 12.625], [9.725, 8.348, 11.954], [0.823, 3.657, 5.388], [3.177, 8.302, 10.399], [6.006, 0.955, 9.741], [7.402, 9.848, 11.5], [8.063, 1.835, 11.024], [4.463, 1.843, 13.029], [3.788, 9.513, 7.93], [1.086, 4.467, 7.838], [6.609, 2.054, 5.278], [2.963, 7.455, 5.96], [1.885, 6.872, 13.453], [4.731, 3.863, 5.652], [10.432, 4.843, 18.137], [4.745, 5.706, 9.492], [4.02, 1.155, 5.124], [2.744, 3.656, 10.923], [1.294, 9.911, 13.355], [3.388, 8.954, 11.892], [8.201, 5.135, 6.959], [9.337, 1.757, 5.529], [6.716, 5.608, 6.39], [10.426, 1.289, 11.986], [8.079, 3.522, 6.987], [2.84, 0.066, 7.162], [6.01, 0.874, 8.152], [4.291, 7.187, 9.975], [5.057, 2.26, 5.81], [9.622, 5.495, 6.189], [9.559, 1.374, 10.596], [6.808, 0.819, 11.138], [3.342, 8.028, 7.437], [1.396, 0.926, 5.082], [5.08, 5.308, 6.377], [0.085, 0.604, 13.445], [6.214, 7.007, 13.826], [7.493, 1.018, 7.473], [3.529, 2.665, 11.985], [1.597, 4.466, 11.729], [1.676, 6.366, 5.977], [3.945, 4.62, 10.369], [2.934, 9.676, 13.242], [10.065, 2.517, 9.546], [4.261, 6.503, 5.579], [3.441, 9.61, 9.487], [6.554, 8.49, 14.27], [0.707, 5.04, 6.326], [8.741, 9.07, 10.903], [0.707, 1.94, 7.354], [6.347, 5.74, 9.853], [5.08, 1.998, 7.423], [3.54, 0.614, 13.555], [8.989, 4.751, 22.379], [7.234, 5.678, 17.828], [5.012, 7.731, 17.112], [3.737, 2.164, 23.484], [7.237, 2.165, 23.486], [1.894, 10.196, 20.313], [5.486, 6.113, 23.859], [2.851, 8.111, 17.123], [2.199, 7.125, 18.749], [6.503, 2.242, 18.516], [3.939, 5.084, 18.101], [5.74, 9.11, 18.371], [0.233, 8.888, 22.103], [8.99, 3.309, 23.908], [3.737, 8.887, 22.1], [0.258, 2.206, 17.783], [7.48, 1.832, 15.911], [3.741, 6.165, 21.901], [5.511, 5.025, 20.293], [0.322, 6.345, 15.739], [7.231, 8.886, 22.101], [8.982, 10.0, 22.386], [7.235, 6.167, 21.901], [8.983, 0.865, 23.859], [1.997, 4.974, 20.224], [0.275, 5.987, 19.744], [5.485, 10.003, 22.389], [7.242, 3.637, 22.093], [1.986, 3.306, 23.902], [9.292, 6.185, 16.882], [5.687, 3.82, 16.434], [5.45, 1.865, 16.829], [8.902, 5.348, 20.269], [0.238, 6.168, 21.899], [5.49, 4.753, 22.377], [5.486, 0.868, 23.865], [0.234, 7.41, 23.489], [9.062, 10.162, 20.243], [3.736, 7.411, 23.489], [0.257, 10.309, 18.166], [8.981, 8.555, 23.913], [8.994, 2.224, 19.725], [7.414, 1.004, 19.807], [7.615, 10.38, 18.064], [7.053, 6.28, 19.801], [0.236, 2.164, 23.483], [1.985, 6.111, 23.855], [3.74, 3.635, 22.091], [1.985, 0.864, 23.856], [0.233, 0.916, 21.9], [5.498, 10.472, 20.058], [9.184, 9.127, 18.35], [7.232, 7.411, 23.49], [8.846, 8.297, 16.371], [0.29, 1.133, 19.699], [1.985, 9.998, 22.384], [5.357, 5.721, 16.768], [3.771, 6.147, 19.792], [3.552, 1.707, 17.687], [5.612, 10.367, 16.609], [1.493, 9.143, 16.137], [6.483, 5.904, 15.03], [3.743, 0.916, 21.902], [1.985, 8.554, 23.912], [3.451, 0.676, 19.642], [7.478, 8.121, 19.104], [7.233, 0.917, 21.902], [0.238, 3.636, 22.089], [5.482, 8.558, 23.918], [1.989, 4.75, 22.377], [8.986, 6.113, 23.857], [5.488, 3.311, 23.904], [0.499, 1.764, 14.49], [3.433, 8.704, 14.446], [5.193, 7.532, 19.731], [8.71, 3.011, 17.615], [3.642, 9.578, 18.332], [2.1, 3.711, 18.061], [5.038, 2.506, 14.376], [2.051, 2.168, 19.742], [5.8, 1.265, 12.299], [7.0, 3.601, 14.638], [8.981, 4.364, 15.876], [7.499, 10.003, 15.417], [9.42, 10.214, 14.165], [0.656, 6.436, 11.513], [1.857, 3.405, 15.977], [9.967, 7.314, 18.541], [1.464, 1.038, 16.375], [0.045, 8.141, 14.421], [3.39, 6.463, 15.708], [0.464, 4.256, 14.642]]}, "structure_after_r2SCAN": {"cell_angstrom": [10.5, 10.5, 29.0], "elements": "O O Si O O O O O O Si Si O Si Si Si O O O Si O O O Si O O O Si Si O O Si O O O Si O Si O O Si O O O O O Si O Si O Si Si O O Si Si Si O O O O O Si O O O O Si Si O O O O Hf O O Hf Hf O O Hf O O O Hf O O O O O O O O O Hf O O O Hf Hf O O Hf O Hf O O Hf O Hf O Hf O O O Hf O Hf Hf O O O O O Hf Hf O Hf Hf Hf Hf O O O O O O Hf O O O O Hf O O O O O Y O Y O O O Y O Gd O Gd O O Y Y O Y", "tags": "01111011100000101111101111100001011011100010001001100011011011101101010121122121111122211211222211222111122221212111122222112112111111221122222211111111111111111111", "positions_angstrom": [[4.499, 5.243, 7.907], [2.071, 2.842, 9.569], [2.956, 7.097, 14.109], [4.304, 6.709, 13.285], [1.513, 7.699, 10.07], [5.368, 9.921, 7.736], [8.11, 4.05, 13.069], [9.316, 10.397, 9.987], [8.645, 5.679, 10.927], [0.792, 3.009, 8.557], [7.914, 2.068, 6.283], [8.447, 5.785, 8.416], [2.76, 0.124, 5.542], [0.438, 2.083, 5.772], [7.75, 6.388, 9.728], [2.792, 8.955, 5.129], [9.515, 6.15, 13.282], [8.0, 7.984, 9.828], [8.219, 5.545, 12.519], [6.855, 6.413, 12.636], [9.559, 8.448, 11.904], [0.823, 3.657, 5.388], [2.962, 8.285, 10.335], [5.887, 0.996, 9.736], [7.264, 9.928, 11.452], [7.935, 1.936, 10.944], [4.28, 1.834, 12.984], [3.788, 9.513, 7.93], [1.086, 4.467, 7.838], [6.609, 2.054, 5.278], [2.963, 7.455, 5.96], [1.529, 6.927, 13.369], [4.731, 3.863, 5.652], [9.823, 5.039, 18.073], [4.653, 5.718, 9.477], [4.02, 1.155, 5.124], [2.694, 3.673, 10.845], [1.02, 10.046, 13.338], [3.02, 8.881, 11.862], [8.201, 5.135, 6.959], [9.337, 1.757, 5.529], [6.716, 5.608, 6.39], [10.255, 1.358, 11.921], [8.079, 3.522, 6.987], [2.84, 0.066, 7.162], [6.01, 0.874, 8.152], [4.072, 7.132, 10.006], [5.057, 2.26, 5.81], [9.622, 5.495, 6.189], [9.43, 1.451, 10.521], [6.691, 0.915, 11.129], [3.342, 8.028, 7.437], [1.396, 0.926, 5.082], [5.08, 5.308, 6.377], [-0.223, 0.696, 13.394], [5.85, 7.065, 13.754], [7.493, 1.018, 7.473], [3.392, 2.696, 11.961], [1.527, 4.564, 11.497], [1.676, 6.366, 5.977], [3.968, 4.546, 10.328], [2.622, 9.691, 13.179], [10.012, 2.582, 9.504], [4.261, 6.503, 5.579], [3.409, 9.588, 9.485], [6.177, 8.578, 14.086], [0.707, 5.04, 6.326], [8.593, 9.156, 10.833], [0.707, 1.94, 7.354], [6.246, 5.851, 9.784], [5.08, 1.998, 7.423], [3.416, 0.542, 13.364], [8.361, 4.975, 22.285], [6.691, 5.806, 17.804], [4.511, 7.878, 17.03], [3.11, 2.388, 23.391], [6.61, 2.389, 23.393], [1.285, 10.371, 20.216], [4.859, 6.337, 23.766], [2.371, 8.273, 16.98], [1.694, 7.282, 18.566], [5.924, 2.404, 18.418], [3.411, 5.232, 18.044], [5.172, 9.279, 18.277], [-0.394, 9.111, 22.009], [8.362, 3.533, 23.815], [3.109, 9.111, 22.006], [-0.346, 2.414, 17.774], [7.032, 2.018, 15.895], [3.114, 6.389, 21.807], [4.895, 5.215, 20.223], [-0.228, 6.536, 15.715], [6.604, 9.11, 22.008], [8.354, 10.223, 22.292], [6.608, 6.391, 21.807], [8.355, 1.089, 23.765], [1.389, 5.188, 20.146], [-0.36, 6.149, 19.674], [4.857, 10.227, 22.295], [6.614, 3.86, 21.999], [1.359, 3.53, 23.809], [8.724, 6.413, 16.83], [5.19, 3.972, 16.331], [4.901, 2.009, 16.695], [8.286, 5.506, 20.199], [-0.39, 6.391, 21.806], [4.862, 4.977, 22.284], [4.858, 1.092, 23.772], [-0.394, 7.634, 23.395], [8.458, 10.346, 20.169], [3.108, 7.635, 23.395], [-0.369, 10.499, 18.067], [8.354, 8.779, 23.82], [8.38, 2.383, 19.678], [6.796, 1.179, 19.717], [7.0, 10.532, 18.018], [6.434, 6.462, 19.727], [-0.392, 2.388, 23.389], [1.357, 6.335, 23.762], [3.112, 3.859, 21.997], [1.358, 1.088, 23.762], [-0.394, 1.14, 21.806], [4.888, 10.65, 19.981], [8.577, 9.306, 18.309], [6.604, 7.635, 23.396], [8.254, 8.479, 16.363], [-0.321, 1.319, 19.614], [1.357, 10.222, 22.29], [4.81, 5.842, 16.703], [3.173, 6.336, 19.696], [3.024, 1.86, 17.614], [5.092, 10.528, 16.482], [1.01, 9.322, 16.046], [6.062, 6.068, 15.045], [3.115, 1.14, 21.808], [1.357, 8.778, 23.818], [2.857, 0.826, 19.542], [6.882, 8.283, 19.032], [6.605, 1.141, 21.809], [-0.39, 3.86, 21.995], [4.855, 8.782, 23.824], [1.361, 4.974, 22.284], [8.358, 6.337, 23.764], [4.86, 3.535, 23.81], [0.065, 1.876, 14.455], [3.035, 8.722, 14.432], [4.6, 7.704, 19.64], [8.085, 3.283, 17.647], [3.08, 9.737, 18.214], [1.532, 3.887, 18.024], [4.692, 2.475, 14.402], [1.464, 2.314, 19.653], [5.728, 1.406, 12.33], [6.599, 3.752, 14.611], [8.414, 4.576, 15.854], [7.031, 10.153, 15.297], [9.074, 10.293, 14.038], [0.452, 6.451, 11.39], [1.289, 3.565, 15.972], [9.393, 7.517, 18.517], [0.869, 1.179, 16.395], [-0.322, 8.239, 14.268], [2.985, 6.482, 15.619], [-0.158, 4.361, 14.671]]}, "run_times": ["melt and quench of 2 cells with the learned potential PET-MAD, 64 runs (164 atoms): 2,762 to 4,802 s each on 4 vCPUs (AMD EPYC, Intel Xeon).", "r²SCAN relaxation in VASP, 128 runs (164 atoms): 996 to 7,577 s each on 16 vCPUs (AMD EPYC, Intel Xeon).", "HSE06 single point in VASP, 4 runs (164 atoms): 1,537 to 2,194 s each on 16 vCPUs (AMD EPYC, Intel Xeon)."]}